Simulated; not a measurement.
{"formula": "Ba6NiPtAu2", "space_group": "R3", "property": "Bader charges", "method": {"name": "r²SCAN, with Bader's analysis of the density", "program": "our DFT code", "known_error": "In our tests on over 100 crystals, our DFT code's and VASP's mean charges of an element differed by 0.01 e in the median, and by about 0.3 e at most, in perchlorates, where our DFT code's match a calculation with all the electrons."}, "notes": ["A Bader charge is not an oxidation state: in a salt it's usually smaller, and in an alloy it also counts how the atoms share the space.", "Our own script averages the atoms' charges, and gives any maximum of the density on a bond between two like atoms of a non-metal or metalloid to those atoms.", "Electrons between the atoms, as in an electride, count as an atom's unless the density has a maximum there.", "The values leave out spin–orbit coupling."], "structure": {"cell": {"a": 7.997, "c": 22.218}, "sites": [["Ba", "9b", 0.0061, 0.3646, 0], ["Ba", "9b", 0.0072, 0.6422, 0.4998], ["Ni", "3a", 0, 0, 0.7462], ["Pt", "3a", 0, 0, 0.2459], ["Au", "3a", 0, 0, 0.4293], ["Au", "3a", 0, 0, 0.9288]], "relaxed_in": "r²SCAN", "starting_structure": "a calculated one from the Alexandria database"}, "values": {"mean_charges_e": {"Ba": 1.04, "Ni": -1.5, "Pt": -1.76, "Au": -1.48}, "mean_basin_volumes_Å3": {"Ba": 37.7, "Ni": 40.8, "Pt": 45.2, "Au": 49.0}}, "ground_state": {"method": "r²SCAN", "program": "our DFT code", "energy_above_hull_meV_per_atom": 93, "magnetic_order": "none"}, "run_times": {"this_property": ["Our DFT code, r²SCAN single point with Bader charges (10 atoms, 245 k-points): 26 s on 16 vCPUs (AMD EPYC)."]}}